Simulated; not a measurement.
{"formula": "BaMn2Sb2", "space_group": "I4/mmm", "property": "sound speeds, the Debye temperature, and rough estimates of the thermal conductivity", "method": {"name": "Christoffel's equation for sound, starting from the crystal as relaxed in r²SCAN+D4", "program": "dft", "run_in": "r²SCAN+D4", "by_quantity": ["Debye temperature, longitudinal speed of sound, transverse speed of sound: r²SCAN+D4, from the elastic constants"], "in_general": "The elastic constants, from strained cells in the ground state's own method, give the speeds and the Debye temperature. Cahill's model gives the conductivity of a glass, and Slack's formula a rough one for the crystal, with no scattering calculated and the anharmonicity guessed from Poisson's ratio. In our test on 51 measured crystals, with r²SCAN's elastic constants, Slack's was typically off by a factor of 2.6, either way. The ground state's own program gives the stresses. Our own scripts fit the elastic constants to them, and apply the published formulas."}, "values": {"longitudinal_sound_speed_of_a_polycrystal_in_km/s": 3.47, "shear_sound_speed_of_a_polycrystal_in_km/s": 1.94, "Debye_mean_of_the_sound_speeds_in_km/s": 2.14, "highest_sound_speed_in_any_direction_in_km/s": 3.82, "lowest_sound_speed_in_any_direction_in_km/s": 1.76, "acoustic_impedance_of_a_polycrystal_in_MRayl": 20.4, "Debye_temperature_from_the_elastic_constants_in_K": 210, "least_lattice_thermal_conductivity_at_300_K_by_Cahill's_model_in_W/(m_K)": 0.43, "lattice_thermal_conductivity_at_300_K_by_Slack's_formula_in_W/(m_K)": 3.7}, "structure": {"cell": {"a": 4.401, "c": 14.309}, "sites": [["Ba", "2a", 0, 0, 0], ["Mn", "4d", 0, 0.5, 0.25], ["Sb", "4e", 0, 0, 0.3641]], "relaxed_in": "r²SCAN+D4", "starting_structure": "a calculated one from the Materials Project"}, "notes_on_the_results": {"notes": ["Sound, from the elastic constants by the DFT code's r²SCAN+D4: in a polycrystal 3.47 km/s lengthwise and 1.94 in shear, from a bulk modulus of 41.6 GPa, a shear modulus of 22.0 GPa and a density of 5.88 g/cm³. Its acoustic impedance is 20.4 MRayl.", "The three waves' speeds in km/s are 3.82, 1.95 and 1.82 along a; 3.16, 1.82 and 1.82 along c. Over all directions they range from 1.76 to 3.82.", "Debye temperature: 210 K, from a mean speed of 2.14 km/s, which is over the single crystal's directions and weights the slowest waves most.", "Cahill's model gives 0.43 W/(m K) at 300 K for the conductivity that its lattice would have as a glass, which is roughly the least that it could have.", "Slack's formula gives 3.7 W/(m K) at 300 K, for 5 atoms in the primitive cell and a Grüneisen parameter of 1.63, which is only guessed from Poisson's ratio, 0.28. No scattering of phonons was calculated.", "A scan of these strained cells with the program dftd4 found no sharp step in D4."]}, "run_times": {"this_calculation": ["r²SCAN+D4 relaxation in a fixed cell for the elastic constants, 5 runs (5 atoms, 400 k-points, spin-polarised): from 16 s (3 steps) to 43 s (4 steps) on 16 vCPUs, summing to 2.4 min.", "dftd4, D4 dispersion coefficients under strain (5 atoms): 2 s on 4 vCPUs (AMD EPYC).", "Together these used 39 vCPU-minutes."]}}